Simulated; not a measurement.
{"formula": "Zn4Ta2O9", "space_group": "P-3c1", "property": "band gap under pressure", "method": {"name": "r²SCAN, from cells of slightly less and more volume with the shape and atoms relaxed, at 0 K", "program": "dft", "known_error": "In our tests of r²SCAN on nine mostly stiff crystals without moments, the gap's dE/d ln V was on average 1.0 eV from the measured one and its dE/dP 7 meV per GPa, though a soft crystal's error per GPa can be many times that."}, "notes": ["The slopes leave out spin–orbit coupling, which can change them.", "The remaining notes are on the crystal's structure and ground state.", "In a wide-gap oxide of Ti, V, Nb, Ta, Mo or W, the gap in r²SCAN is typically 0 to 15% below the measured edge of absorption, by our tests."], "caution": "Some of these results are doubtful; see the notes after them.", "values": {"gap_slope_with_pressure_meV_per_GPa": null, "gap_slope_with_log_volume_eV": null, "least_direct_gap_slope_with_log_volume_eV": null, "hydrostatic_bulk_modulus_GPa": 177}, "structure": {"cell": {"a": 5.172, "c": 14.151}, "sites": [["Zn", "4d", "1/3", "2/3", 0.0159], ["Zn", "4d", "1/3", "2/3", 0.3011], ["Ta", "4c", 0, 0, 0.1408], ["O", "6f", 0.2859, 0, 0.25], ["O", "12g", 0.022, 0.3415, 0.9158]], "relaxed_in": "r²SCAN", "starting_structure": "a calculated one from the Materials Project"}, "ground_state": {"method": "r²SCAN", "program": "dft", "energy_above_hull_meV_per_atom": 31, "band_gap_eV": 3.56, "band_gap_with_spin_orbit_eV": 3.56, "magnetic_order": "none"}, "notes_on_the_results": {"notes": ["With 2% less and more volume (steps of 0.02 in ln V), and the shape and atoms relaxed, the pressure changes by +3.73 and −3.37 GPa, which is a bulk modulus of 177 GPa. Each 1% of volume changes a by 0.30% and c by 0.40%.", "The r²SCAN gap changes by −10 meV when squeezed and by −4 meV when stretched. Those make no single slope. The squeezed side alone gives a dE/d ln V of 0.50 eV and the stretched side −0.22, and neither counts as a result.", "The least direct gap changes by −1 meV when squeezed and by −14 meV when stretched. Those make no single slope. The squeezed side alone gives a dE/d ln V of 0.07 eV and the stretched side −0.68, and neither counts as a result."]}, "run_times": {"this_property": ["r²SCAN relaxation in a fixed cell, 5 runs (30 atoms, 144 k-points): from 13 s (2 steps) to 23 s (5 steps) on 16 vCPUs (AMD EPYC), summing to 95 s.", "r²SCAN single point with band energies, 3 runs (30 atoms, 36 k-points, bands at 15 k-points): 19 s each on 4 vCPUs (AMD EPYC), summing to 57 s.", "Together these used 29 vCPU-minutes."]}}